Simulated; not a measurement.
{"formula": "V3Mo2Pd", "space_group": "P4/mmm", "property": "optical response and colour of a metal", "method": {"name": "r²SCAN", "program": "dft", "known_error": "In our tests on 21 metals, its reflectance near 633 nm missed the measured one by 4 percentage points in the median, but by 19 to 28 in copper, TiN and AuAl₂, and in an earlier test by 38 in VN."}, "notes": ["The spectrum is that of independent particles, without local fields or spin–orbit coupling. The free electrons' damping isn't calculated, but taken as 0.1 eV. The transitions between bands are smeared by 0.1 eV, and their lifetimes, which would smooth peaks and dips, are left out.", "A reflectance is a flat surface's at normal incidence, and the colour is that of its mirror reflection in daylight. They and ε are means over polarisations. The film is free-standing and has that mean ε, and the sunlight is AM1.5G. The sphere is far smaller than the wavelength, and a value for a range is a mean over photon energy. The dip is the lowest clear local minimum from 390 to 750 nm, and its place is only rough.", "These are the figures of the magnetic order that is given, and can change much with that order. The plasma energy and colour can be far off if the moments are false.", "The lowest plasmon is taken as the first energy at which ε₁ rises through zero with an ε₂ under 2, or under 5 if that zero is sharp. The strongest peak of energy loss can lie far higher. Over 8 eV ε₁ often grazes zero, so the plasmon can be many eV wide, and another zero could have counted. Its energy hasn't been tested against measurement.", "The remaining notes are on the crystal's structure and ground state.", "r²SCAN can give a metal moments that are too large, or that the real one lacks, and can choose the wrong order."], "structure": {"cell": {"a": 3.078, "c": 9.129}, "sites": [["V", "1a", 0, 0, 0], ["V", "2g", 0, 0, 0.3229], ["Mo", "2h", 0.5, 0.5, 0.1683], ["Pd", "1d", 0.5, 0.5, 0.5]], "relaxed_in": "r²SCAN", "starting_structure": "a calculated one from the Alexandria database"}, "values": {"unscreened_plasma_energy_of_free_electrons_eV": 3.52, "least_unscreened_plasma_energy_over_polarisations_eV": 2.5, "polarisation_of_plasmon_and_onset": "across c", "lowest_plasmon_eV": 11.55, "interband_onset_eV": null, "reflectance_percent": {"450 nm": 56, "550 nm": 62, "633 nm": 67, "650 nm": 68}, "permittivity_at_633_nm": {"ε1": -11, "ε2": 31}, "dip_in_reflectance": {"wavelength_nm": 440, "reflectance_percent": 56}, "interband_ε2": {"0.5 eV": 95, "0.75 eV": 77, "1 eV": 76, "1.25 eV": 67, "1.5 eV": 56, "2 eV": 29, "3 eV": 23, "5 eV": 14}, "plasmonic_quality_−ε1/ε2_at_633_nm": 0.36, "colour_CIELAB": {"L*": 83, "a*": 2, "b*": 6, "C*": 6}, "sunlight_absorbed_by_an_opaque_piece_percent": 33, "daylight_through_a_10_nm_film_percent": 16, "width_of_hyperbolic_range_eV": 0.0, "absorption_of_a_small_sphere_in_water_um2_per_um3": {"400 to 700 nm": 11, "700 to 1350 nm": 2.5}, "mean_interband_ε2_from_800_to_2500_nm": 73}, "ground_state": {"method": "r²SCAN", "program": "dft", "energy_above_hull_meV_per_atom": 50, "magnetic_order": "antiferromagnetic"}, "notes_on_the_results": {"notes": ["The free electrons' plasma energy is 3.52 eV (3.9 across c and 2.5 along c). The plasmon is given for light polarised across c, where the crystal conducts best. That polarisation's ε₁ first rises through zero at 0.78 eV, but with an ε₂ of 75 that is too damped to count as a plasmon. The lowest zero that is sharp, or has little loss, is the plasmon at 11.55 eV.", "For light polarised across c, the ε₂ of the transitions between bands is already over 1 at 0.3 eV, the lowest energy that is looked at, so no onset is given. A clear window, in which it stays under 1 just above the plasmon, is looked for only where the plasmon lies under 5 eV.", "The absorption of a small sphere of it in water has no strong, clear peak between 0.5 and 5 eV, but rises to 34 μm² per μm³ by 5 eV. The sphere's plasmon needs ε₁ near −3.5 and a small ε₂.", "From 0.3 eV, the lowest energy that is looked at, to 0.77 eV, ε₁ is negative for one polarisation and positive for another, and that is the widest of several such stretches. But to count as hyperbolic it has to be larger in size than ε₂ in both, and no such range is 0.05 eV wide. Within that stretch it comes nearest at 0.52 eV, where ε is −18 + 102i across c and 17 + 99i along c."]}, "run_times": {"this_property": ["r²SCAN single point with independent-particle optics (12 atoms, 512 k-points, 128-point k-mesh for the optics, 201 bands, k·p interpolation between the k-points, spin-polarised): 1.8 min on 16 vCPUs (AMD EPYC)."]}}